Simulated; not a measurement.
{"what": "The least recoil energy that knocks NH₄ off a surface, as in sputtering and in the ion step of plasma atomic layer etching", "surface": "aminated monoclinic HfO₂(001), with 3.8 bridging NH₂ and 3.8 bridging OH per nm², then modified (added HCl: 6 in the cell, or 5.7 per nm²)", "kick": "It's given to the group NH₄, led by its N, along the outward normal. All its atoms get the same velocity, whereas a real collision usually hits one. Of a recoil of the N alone, only 78% would be the motion of the group as a whole, so its threshold could be quite different.", "series": "Other records change the material, its ending, the modifier, its coverage, the kicked atoms or the angle.", "method": "Born–Oppenheimer molecular dynamics in plane-wave PAW DFT, with r²SCAN in VASP, a cutoff of 400 eV and no dipole correction. So these trajectories have PREC = Accurate, a tolerance of 2e-6 eV for the electrons, and steps at most two thirds as long. The cell has Γ alone, Gaussian smearing of 0.08 eV, whose free energy it follows, and the PAW files Cl, H, Hf_pv, N and O.", "search": "The kicked atoms are given one common velocity, and the rest start still, at 0 K. Velocity Verlet moves them on VASP's forces, with no thermostat and a time step that keeps each move under about 0.1 Å. As bonds stretch, the electrons are solved again from spin-polarised starts, and a lower state is taken. A trial near the threshold then goes back to about where that state became the lower. The energy that it still gains is added to the outward motion of the kicked atoms and their ligands. A trial ends once the leading atom has turned back, or has come clear, with whatever it carries, by 2.5 Å more than the covalent radii's sum and at least 4 Å, or by 0.8 Å less once it's over the whole slab and pulled by under 0.2 eV/Å. One that does neither in 1.6 ps or 1,050 steps, or that nears the slab's next image, counts as not leaving. One that is clear counts as leaving if it has energy to spare. That is its kinetic energy along the normal, less the binding that remains and the numerical drift of the total energy, of which a hot molecule, or one with atoms that weren't kicked, is charged only its rise's share. The binding comes from the slab and the fragment calculated apart, each neutral and as it stands. Kicks are tried until one that takes it off and one that doesn't lie within 6%. That assumes that a stronger kick never does less, which can fail where the atom runs into others or can take them with it. Where that seemed likely, a weaker kick was tried too.", "limits": "This is one site and one direction, and counts only the first flight. What leaves is taken to be neutral, and the electrons stay in their lowest state that was found. Their total spin is free to change, which a real flight may be too quick for, and would then cost more. There are no vibrations, which would spread the threshold, and no spin–orbit coupling, which would lower it for a heavy open-shell atom. It isn't the ion energy at which sputtering begins, since an ion passes on only part of its energy, and that has to be turned outwards.", "check_against_measurements": "Three thresholds in r²SCAN were checked against electron-beam damage. A threshold's largest part is the energy to free an atom, which was checked by 24 elements' cohesive energies, without zero-point or spin–orbit terms. In r²SCAN those are a mean of 0.36 eV (6%) off, and the differences between elements 0.51 eV (25%), of which 94% have the right sign. The three thresholds meet the marks that were set beforehand, and those differences miss theirs, of 20%. Neither check has a surface of this sort, so it's unchecked.", "slab": "Hf₃₂Cl₆H₃₀N₈O₆₄, over 106 Å². The slab was cut from the bulk crystal, with 4 trilayers, of which the lowest is held. NH₃ was split on it, at places that were sought with the learned potential PET-MAD and ranked in r²SCAN+rVV10. Its back has the same ending, which is held too. The modified layer is the lowest, in r²SCAN+rVV10 in our DFT code, of those that learned potentials proposed after 13,469 trial structures. A plasma leaves a layer that is less ordered, and often thicker. A search found a rearranged form of the unmodified surface that r²SCAN+rVV10 puts 0.52 eV a cell lower, which wasn't used. Its lattice is r²SCAN+rVV10's, from our DFT code. Its free atoms were relaxed in r²SCAN in VASP, to a largest force of 0.02 eV/Å.", "threshold_in_r²SCAN": {"eV": 1.15, "between_eV": [1.088, 1.148], "found": "where the spare energy vanishes, by interpolation", "the_N_leaves_just_above_it_as": "NH₃(ClH)"}, "the_kicked_atoms": {"about": "In r²SCAN, before the kick. Bonds are judged by distance, up to 1.25 times the covalent radii's sum, but none is counted between a compound's cations, and only one for an H on a non-metal. Bader's charges scatter by about 0.1 e between like atoms.", "kicked_mass_Da": 18.0, "depth_of_the_N_under_the_highest_atom_Å": 0.54, "bonds_to_the_rest_Å": "none", "bonds_within_the_group_Å": {"N–H": [1.02, 1.02, 1.04, 1.09]}, "nearest_contact": "H–Cl, at 1.88 Å. With no bond by that rule, it may still be held by its charge or by hydrogen bonds.", "Bader_charges_e": {"the_kicked_N": -1.31, "the_whole_group": 0.79}, "the_slab's_gap_on_these_k_points_eV": 3.61}, "frozen_removal_energy": {"about": "The energy to take the kicked atoms far away with every atom frozen, theirs and the slab's, as single points on the r²SCAN structure. The slab and the free atoms are each neutral, and each the lowest that a few starting spins led to. The other methods start from r²SCAN's electronic states, and only rVV10 has long-range dispersion. Nothing relaxes, so it's more than a desorption energy.", "eV": {"r²SCAN": 5.59, "r²SCAN+rVV10": 5.75, "PBEsol": 5.43, "RPBE": 4.75, "HSE06": 5.66}, "the_methods": "agree that it costs energy", "spread_eV": 1.0, "spread_%_of_r²SCAN's": 17.9, "moments_in_r²SCAN_μB": {"free NH₄": 1, "the slab that is left": 0.45}, "note": "A level of the slab's is partly filled, by the smearing or at only some k-points, so its moment isn't an isolated vacancy's."}, "trials_in_r²SCAN": [{"kick_eV": 1.088, "outcome": "NH₃(ClH) comes clear, but would fall back", "after_fs": 269, "steps_calculated": 269, "highest_rise_of_the_group's_centre_Å": 3.52, "kinetic_energy_along_the_normal_eV": 0.08, "binding_that_remains_eV": 0.12, "spare_eV": -0.05, "drift_of_the_total_energy_%_of_the_kick": 0.4}, {"kick_eV": 1.148, "outcome": "NH₃(ClH) leaves", "after_fs": 257, "steps_calculated": 257, "highest_rise_of_the_group's_centre_Å": 3.77, "kinetic_energy_along_the_normal_eV": 0.11, "binding_that_remains_eV": 0.11, "spare_eV": 0.0, "drift_of_the_total_energy_%_of_the_kick": 0.5}, {"kick_eV": 1.167, "outcome": "NH₃(ClH) leaves", "after_fs": 252, "steps_calculated": 252, "highest_rise_of_the_group's_centre_Å": 3.82, "kinetic_energy_along_the_normal_eV": 0.12, "binding_that_remains_eV": 0.11, "spare_eV": 0.02, "drift_of_the_total_energy_%_of_the_kick": 0.5}], "the_slowest_flight_that_left": {"about": "In r²SCAN, after the kick of 1.148 eV. The rise, the kinetic energy and the pull are along the normal, for the centre of mass of the kicked atoms with any ligands that hung on them, less any that have broken away. Their moment is that within the PAW spheres, which hold only part of it.", "columns": ["fs", "rise_Å", "kinetic_energy_eV", "the_cell's_potential_energy_eV", "pull_back_eV_per_Å", "moment_μB"], "rows": [[15.0, 0.51, 1.0, 0.14, 0.43, 0.0], [31.0, 1.0, 0.76, 0.3, 0.53, 0.0], [51.0, 1.52, 0.49, 0.47, 0.53, 0.0], [76.0, 2.0, 0.26, 0.55, 0.35, 0.0], [108.0, 2.51, 0.22, 0.72, 0.22, 0.0], [145.0, 3.01, 0.12, 0.8, 0.03, 0.0], [199.0, 3.5, 0.03, 0.84, 0.06, 0.0]], "hardest_pull_eV_per_Å": 0.53, "at_a_rise_of_Å": 1.47, "as_NH₃(ClH)_comes_clear": {"angle_from_the_normal_deg": 18, "kinetic_energy_of_its_sideways_motion_eV": 0.01, "kinetic_energy_of_its_rotation_and_vibration_eV": 0.1, "kinetic_energy_of_the_slab_eV": 0.04, "largest_move_of_an_atom_of_the_slab_Å": 0.52}}, "tests_of_the_method": {"The frozen removal energy in r²SCAN on a shifted 2×2 mesh": {"eV": 5.59, "difference_eV": 0.0, "difference_%": 0.0}}, "structure": {"about": "In Å, with atoms counted from 0.", "cell": [[10.179, 0.0, 0.0], [0.0, 10.368, 0.0], [0.0, 0.0, 28.5]], "symbols": ["H", "H", "H", "H", "H", "H", "H", "H", "N", "N", "N", "N", "O", "O", "O", "O", "H", "H", "H", "H", "O", "O", "O", "O", "Hf", "Hf", "Hf", "Hf", "Hf", "Hf", "Hf", "Hf", "O", "O", "O", "O", "O", "O", "O", "O", "O", "O", "Hf", "Hf", "O", "O", "O", "O", "Hf", "Hf", "O", "O", "O", "O", "Hf", "Hf", "O", "O", "O", "O", "Hf", "O", "O", "Hf", "Hf", "N", "O", "O", "Hf", "Hf", "O", "O", "O", "O", "Hf", "Hf", "O", "Hf", "O", "N", "O", "O", "Hf", "Hf", "O", "O", "O", "Hf", "Hf", "O", "O", "O", "Hf", "O", "Cl", "H", "H", "H", "H", "H", "H", "H", "H", "Cl", "H", "O", "O", "O", "Hf", "Hf", "O", "N", "Hf", "O", "O", "O", "O", "O", "O", "O", "Hf", "O", "O", "O", "Hf", "O", "N", "H", "H", "H", "Cl", "H", "Cl", "H", "H", "H", "Cl", "H", "Cl", "H"], "positions": [[9.374, 1.047, 2.0], [4.287, 6.232, 2.0], [9.374, 6.232, 2.001], [4.284, 1.05, 2.001], [3.101, 7.232, 2.486], [8.188, 2.046, 2.488], [8.187, 7.23, 2.488], [3.098, 2.048, 2.49], [3.769, 6.544, 2.813], [8.857, 1.359, 2.814], [8.856, 6.543, 2.814], [3.767, 1.36, 2.815], [9.518, 9.146, 3.258], [4.428, 9.146, 3.258], [4.429, 3.962, 3.258], [9.518, 3.962, 3.258], [0.519, 5.203, 3.366], [5.608, 0.019, 3.366], [0.518, 0.019, 3.366], [5.607, 5.203, 3.37], [1.146, 5.924, 3.638], [1.145, 0.739, 3.639], [6.234, 0.739, 3.64], [6.234, 5.924, 3.642], [2.993, 4.974, 4.156], [8.082, 4.974, 4.157], [8.082, 10.158, 4.157], [2.992, 10.158, 4.157], [10.161, 2.412, 4.382], [5.071, 7.597, 4.382], [5.071, 2.412, 4.382], [10.16, 7.596, 4.382], [1.775, 3.385, 4.637], [1.775, 8.568, 4.637], [6.864, 8.569, 4.637], [6.864, 3.384, 4.637], [3.574, 6.424, 5.47], [8.664, 1.239, 5.47], [8.663, 6.423, 5.471], [3.574, 1.24, 5.471], [4.032, 9.08, 5.775], [5.873, 1.693, 6.31], [7.545, 2.783, 6.638], [4.707, 5.408, 7.094], [6.414, 4.307, 7.349], [3.132, 6.53, 8.035], [8.708, 9.044, 8.35], [0.348, 0.853, 8.982], [2.061, 4.959, 9.266], [4.266, 2.383, 9.666], [2.721, 6.449, 10.599], [2.181, 6.343, 13.088], [-1.056, 14.266, 5.77], [0.78, 6.883, 6.317], [2.454, 7.968, 6.643], [-0.379, 10.588, 7.097], [1.332, 9.496, 7.352], [-1.946, 11.714, 8.027], [3.617, 14.231, 8.332], [-4.736, 6.063, 8.961], [-0.819, 7.566, 9.693], [0.922, 8.6, 9.954], [3.186, 14.33, 10.955], [1.616, 7.957, 11.913], [3.792, 5.473, 12.299], [2.253, 16.297, 16.008], [4.033, 14.264, 5.771], [5.872, 6.879, 6.311], [7.543, 7.967, 6.645], [4.707, 10.594, 7.097], [6.42, 9.496, 7.349], [3.14, 11.715, 8.034], [8.704, 14.228, 8.326], [0.339, 6.042, 8.981], [2.058, 10.13, 9.278], [4.259, 7.558, 9.675], [2.728, 11.647, 10.591], [8.915, 5.425, 12.255], [2.113, 11.46, 13.049], [9.674, 16.428, 14.372], [-1.057, 9.08, 5.776], [0.781, 1.696, 6.319], [2.455, 2.785, 6.643], [-0.383, 5.409, 7.097], [1.329, 4.317, 7.342], [-1.957, 6.531, 8.038], [3.617, 9.048, 8.346], [-3.026, 4.968, 9.261], [-0.814, 2.385, 9.658], [0.933, 3.404, 9.932], [-2.358, 6.437, 10.608], [-0.109, 6.922, 11.607], [1.658, 2.721, 11.831], [0.551, 4.386, 12.452], [0.343, 3.706, 16.461], [-3.336, 6.308, 13.889], [1.462, 10.696, 12.958], [9.828, 15.63, 15.017], [3.23, 16.08, 16.222], [9.033, 17.09, 14.808], [1.168, 5.087, 12.825], [2.253, 6.157, 14.991], [1.96, 17.112, 16.545], [2.974, 3.585, 13.908], [1.598, 15.447, 16.21], [5.988, 3.454, 9.973], [8.26, 9.131, 10.992], [4.98, 6.914, 11.574], [6.75, 2.703, 11.808], [9.039, 0.203, 12.339], [5.544, 4.235, 12.531], [9.699, 11.371, 14.458], [-3.02, 10.146, 9.265], [-2.351, 11.644, 10.577], [-0.113, 12.14, 11.614], [0.51, 9.508, 12.515], [-2.97, 11.459, 13.047], [5.994, 8.628, 9.949], [8.293, 14.294, 10.93], [4.994, 12.078, 11.575], [6.654, 8.027, 11.869], [5.585, 9.522, 12.535], [-4.725, 0.887, 8.961], [3.179, 9.121, 10.988], [3.909, 0.198, 12.316], [-2.883, 6.401, 13.024], [4.595, 11.319, 14.45], [5.192, 12.142, 14.497], [10.35, 10.701, 14.869], [10.113, 12.298, 14.61], [8.067, 8.895, 14.092], [8.864, 11.365, 15.042], [2.952, 8.873, 14.064], [5.833, 4.514, 13.42], [5.093, 10.55, 14.898], [3.757, 11.522, 14.992], [8.015, 3.613, 13.896], [6.556, 10.699, 12.959], [4.975, 6.128, 14.69], [10.566, 16.911, 14.263]], "held_atoms": [0, 1, 2, 3, 4, 5, 6, 7, 8, 9, 10, 11, 12, 13, 14, 15, 16, 17, 18, 19, 20, 21, 22, 23, 24, 25, 26, 27, 28, 29, 30, 31, 32, 33, 34, 35, 36, 37, 38, 39], "kicked_atoms": [65, 98, 101, 102, 104], "direction_of_the_kick": [0, 0, 1], "moves_of_over_0.2_Å_by_the_end_of_the_trial_at_1.148_eV": {"N 65": [0.35, -1.85, 3.78], "Cl 94": [0.2, 0.42, 1.36], "H 97": [-0.16, 0.28, 0.12], "H 98": [-1.14, -1.12, 4.28], "H 99": [0.33, 0.36, -0.19], "H 101": [0.64, -2.99, 5.16], "H 102": [1.46, -2.13, 2.97], "Cl 103": [-0.16, 0.06, 0.11], "H 104": [0.07, -1.04, 2.53], "H 127": [-0.24, 0.15, -0.04], "H 139": [0.25, -0.2, 0.03]}}, "notes_on_the_results": {"doubts": ["The NH₄ is an ion on the surface, by its Bader charge, and what leaves is taken to be neutral. Unless a proton moves, much of the threshold is the cost of moving an electron."]}, "run_times": ["r²SCAN relaxation in VASP (140 atoms): 926 s on 32 vCPUs (AMD EPYC).", "single point in VASP (r²SCAN), 7 runs (134 to 140 atoms): 127 to 1,582 s each on 32 vCPUs (AMD EPYC, Intel Xeon).", "single points of a free atom or molecule in VASP, in several spin states (r²SCAN), 4 runs (5 to 6 atoms): 40 to 120 s each on 16 vCPUs (AMD EPYC, Intel Xeon).", "a leg of a r²SCAN trajectory in VASP, 27 runs (140 atoms): 1,195 to 4,739 s each on 32 vCPUs (AMD EPYC, Intel Xeon).", "single points in VASP (r²SCAN, r²SCAN+rVV10, PBEsol, RPBE), 2 runs (135 to 140 atoms): 170 to 2,270 s each on 32 vCPUs (AMD EPYC, Intel Xeon).", "single points of a free atom or molecule in VASP, in several spin states (r²SCAN, r²SCAN+rVV10, PBEsol, RPBE) (5 atoms): 66 s on 16 vCPUs (Intel Xeon).", "r²SCAN single point in VASP, with Bader's charges by critic2 (140 atoms): 118 s on 32 vCPUs (Intel Xeon).", "single points in VASP (r²SCAN, HSE06), 2 runs (135 to 140 atoms): 1,128 to 3,322 s each on 32 vCPUs (AMD EPYC).", "single points of a free atom or molecule in VASP, in several spin states (r²SCAN, HSE06) (5 atoms): 96 s on 16 vCPUs (Intel Xeon)."]}